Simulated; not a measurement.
{"formula": "HfTi6Nb", "space_group": "Amm2", "property": "altermagnetism and spin splitting", "method": {"name": "r²SCAN", "program": "dft", "known_error": "Its classing of a given order agreed with a second analysis for all 137 antiferromagnets in our tests, so it is as sure as the calculated order and structure."}, "notes": ["The values leave out spin–orbit coupling.", "The remaining notes are on the crystal's structure and ground state.", "A non-collinear magnetic order, of which none was calculated, may be lower.", "r²SCAN can give a metal moments that are too large, or that the real one lacks, and can choose the wrong order."], "values": {"is_altermagnet": false, "largest_spin_moment_within_a_sphere_μB": 0.71}, "structure": {"cell": {"a": 4.499, "b": 7.16, "c": 8.959}, "sites": [["Hf", "2a", 0, 0, 0], ["Ti", "2b", 0.5, 0, 0.2222], ["Ti", "2b", 0.5, 0, 0.7698], ["Ti", "4d", 0, 0.2168, 0.2763], ["Ti", "4e", 0.5, 0.216, 0.4992], ["Nb", "2a", 0, 0, 0.5557]], "relaxed_in": "r²SCAN", "starting_structure": "a calculated one from the Alexandria database"}, "ground_state": {"method": "r²SCAN", "program": "dft", "energy_above_hull_meV_per_atom": 80, "magnetic_order": "antiferromagnetic"}, "notes_on_the_results": {"notes": ["In the calculated order, spins are parallel out to 4.50 Å, and opposed in all of the Ti1–Ti1 pairs at 5.73 Å and in none at 7.16 Å. An element's sites are numbered as they come in the structure. The real crystal's pattern can be another.", "It isn't an altermagnet, since a translation takes one spin's atoms to the other's, which makes the two spins' bands the same at every k-point. None of the orders that were searched is one."]}}